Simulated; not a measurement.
{"formula": "MgV2O6", "space_group": "Pbcn", "property": "elastic stiffness", "method": {"name": "r²SCAN, from the stresses under strains of about 1% with the atoms relaxed, at 0 K", "program": "dft", "known_error": "In our tests of r²SCAN on semiconductors and insulators without moments, the bulk modulus was typically 6% from the measured one (167 crystals), and the shear modulus 4%, mostly too high (57)."}, "notes": ["The constants are the independent ones, in Voigt's notation, with x along a and y in the plane of a and b.", "The first three moduli are a polycrystal's, as Hill's means of Reuss's and Voigt's bounds, and they give the sound speeds and the Debye temperature. The hydrostatic bulk modulus is a single crystal's, in the limit of zero pressure. The minimum conductivity is Cahill's estimate of what vibrations alone would carry in the same solid fully disordered, at high temperature, and isn't the crystal's.", "An elastically stable crystal can still have unstable vibrations.", "The remaining notes are on the crystal's structure and ground state.", "A real form can lie above another if it is made at high pressure or temperature. DFT can also misrank two forms, as r²SCAN puts rutile above anatase, and hcp Co above bcc.", "In our tests on thirteen oxides of pentavalent V, the gap in r²SCAN was from 13% narrower than the measured one to 30% wider, and more often wider."], "caution": "The crystal's structure or ground state is in some doubt; see the notes after the results.", "structure": {"cell": {"a": 13.548, "b": 5.57, "c": 4.8}, "sites": [["Mg", "4c", 0, 0.1825, 0.25], ["V", "8d", 0.1624, 0.3154, 0.7452], ["O", "8d", 0.0837, 0.1219, 0.6022], ["O", "8d", 0.0986, 0.401, 0.0476], ["O", "8d", 0.2464, 0.3617, 0.4021]], "relaxed_in": "r²SCAN", "starting_structure": "a calculated one from the Materials Project"}, "values": {"bulk_modulus_GPa": 149, "shear_modulus_GPa": 66.8, "young_modulus_GPa": 175, "poisson_ratio": 0.31, "elastically_stable": true, "elastic_constants_GPa": {"C11": 257, "C12": 94.8, "C13": 109, "C22": 212, "C23": 108, "C33": 260, "C44": 70.3, "C55": 105, "C66": 38.1}, "density_g_per_cm3": 4.07, "hydrostatic_bulk_modulus_GPa": 148, "bulk_modulus_bounds_GPa": [148, 150], "shear_modulus_bounds_GPa": [63.2, 70.5], "universal_anisotropy_index": 0.59, "bulk_over_shear_modulus": 2.23, "young_moduli_along_x_y_z_GPa": [197, 156, 188], "linear_compressibilities_along_x_y_z_per_TPa": [2.07, 2.88, 1.79], "longitudinal_sound_speed_km_per_s": 7.65, "transverse_sound_speed_km_per_s": 4.05, "mean_sound_speed_km_per_s": 4.53, "debye_temperature_K": 624, "minimum_lattice_thermal_conductivity_W_per_m_K": 1.9}, "ground_state": {"method": "r²SCAN", "program": "dft", "energy_above_hull_meV_per_atom": 21, "magnetic_order": "none"}, "notes_on_the_results": {"notes": ["The remaining notes are on the crystal's structure and ground state.", "The crystal lies 21 meV per atom above another structure of this formula, one built by analogy with a form of NiV₂O₆, in space group C2/c.", "Another structure of this formula, a measured one (COD 1522587) in space group C2/m, lies 8 meV per atom below the crystal."]}, "run_times": {"this_property": ["r²SCAN relaxation in a fixed cell for the elastic constants, 7 runs (36 atoms, 60 k-points): from 19 s (4 steps) to 36 s (6 steps) on 16 vCPUs (AMD EPYC), summing to 3.7 min."]}}